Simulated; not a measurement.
{"formula": "AgSn2Sb2", "space_group": "C2/m", "property": "optical response and colour of a metal", "method": {"name": "r²SCAN+rVV10", "program": "dft", "known_error": "In our tests on 21 metals, its reflectance near 633 nm missed the measured one by 4 percentage points in the median, but by 19 to 28 in copper, TiN and AuAl₂, and in an earlier test by 38 in VN."}, "notes": ["The spectrum is that of independent particles, without local fields or spin–orbit coupling. The free electrons' damping isn't calculated, but taken as 0.1 eV. The transitions between bands are smeared by 0.1 eV, and their lifetimes, which would smooth peaks and dips, are left out.", "A reflectance is a flat surface's at normal incidence, and the colour is that of its mirror reflection in daylight. They and ε are means over polarisations. The film is free-standing and has that mean ε, and the sunlight is AM1.5G. The sphere is far smaller than the wavelength, and a value for a range is a mean over photon energy.", "r²SCAN+rVV10 puts the filled d bands of Ag too high, so any transitions from them begin too low, in a true metal by some tenths of an eV.", "The lowest plasmon is taken as the first energy at which ε₁ rises through zero with an ε₂ under 2, or under 5 if that zero is sharp. The strongest peak of energy loss can lie far higher. Over 8 eV ε₁ often grazes zero, so the plasmon can be many eV wide, and another zero could have counted. Its energy hasn't been tested against measurement."], "values": {"unscreened_plasma_energy_of_free_electrons_eV": 4.84, "least_unscreened_plasma_energy_over_polarisations_eV": 4.34, "polarisation_of_plasmon_and_onset": "in the direction in which the crystal conducts best", "lowest_plasmon_eV": 13.81, "interband_onset_eV": null, "reflectance_percent": {"450 nm": 71, "550 nm": 68, "633 nm": 65, "650 nm": 64}, "permittivity_at_633_nm": {"ε1": 5.3, "ε2": 44}, "interband_ε2": {"0.5 eV": 13, "0.75 eV": 13, "1 eV": 13, "1.25 eV": 21, "1.5 eV": 31, "2 eV": 44, "3 eV": 15, "5 eV": 5.2}, "colour_CIELAB": {"L*": 86, "a*": -1, "b*": -2, "C*": 2}, "sunlight_absorbed_by_an_opaque_piece_percent": 38, "daylight_through_a_10_nm_film_percent": 10, "width_of_hyperbolic_range_eV": 0.0, "absorption_of_a_small_sphere_in_water_um2_per_um3": {"400 to 700 nm": 8.7, "700 to 1350 nm": 3.3}, "mean_interband_ε2_from_800_to_2500_nm": 18}, "structure": {"cell": {"a": 7.543, "b": 4.356, "c": 8.825, "beta": 107.04}, "sites": [["Ag", "2a", 0, 0, 0], ["Sn", "4i", 0.1263, 0, 0.3707], ["Sb", "4i", 0.3969, 0, 0.1894]], "relaxed_in": "r²SCAN+rVV10", "starting_structure": "a calculated one from the Alexandria database"}, "ground_state": {"method": "r²SCAN+rVV10", "program": "dft", "energy_above_hull_meV_per_atom": 85, "magnetic_order": "none"}, "notes_on_the_results": {"notes": ["The free electrons' plasma energy is 4.84 eV (5.1 along b, 5.0 perpendicular to the bc plane and 4.3 along c). The plasmon is given for light polarised in the direction in which the crystal conducts best. That polarisation's ε₁ first rises through zero at 0.92 eV, but with an ε₂ of 14 that is too damped to count as a plasmon. The lowest zero that is sharp, or has little loss, is the plasmon at 13.81 eV.", "Up to 8 eV, the mean ε₂ of the transitions between bands has a local peak of 44 at 2.0 eV. For light polarised in the direction in which the crystal conducts best, the ε₂ of the transitions between bands is already over 1 at 0.3 eV, the lowest energy that is looked at, so no onset is given. A clear window, in which it stays under 1 just above the plasmon, is looked for only where the plasmon lies under 5 eV.", "At 633 nm, by axis, ε is −2.8 + 44i along b, −1.5 + 44i at 4° from a and 20 + 44i nearly perpendicular to the ab plane. Depending on the polarisation, the reflectance runs from 62 to 66%, a contrast of 5 points by the unrounded values.", "Between 0.5 and 5 eV, a small sphere of it in water absorbs with its most prominent peak at 0.90 eV, where its cross-section for each volume is 5.5 μm² per μm³ and ε is −2.0 + 15i for the polarisation that absorbs most. By 5 eV that cross-section has risen further, to 99. The sphere's plasmon needs ε₁ near −3.5 and a small ε₂.", "From 1.91 eV to 2.28 eV, ε₁ is negative for one polarisation and positive for another, and that is the widest of several such stretches. But to count as hyperbolic it has to be larger in size than ε₂ in both, and no such range is 0.05 eV wide. Within that stretch it comes nearest at 2.09 eV, where ε is −9.5 + 40i along b and 12 + 50i nearly perpendicular to the ab plane.", "The remaining notes are on the crystal's structure and ground state.", "The crystal's structure is within 0.1 Å of space group R-3m."]}, "run_times": {"this_property": ["r²SCAN+rVV10 single point with independent-particle optics (5 atoms, 500 k-points, 78 bands, k·p interpolation between the k-points): 2.2 min on 4 vCPUs (AMD EPYC)."]}}